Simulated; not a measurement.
{"material": "amorphous Al₈₆Zr₁₄ oxide", "family": "amorphous high-κ oxides", "design": {"base": "Al", "second": "Zr", "second_percent": 14, "third": null, "third_percent": 0, "fourth": null, "fourth_percent": 0, "nitrogen": 0}, "nominal_atomic_percent": {"Al": 33.46, "O": 61.09, "Zr": 5.45}, "method": "One cell of this glass, which learned potentials quenched from the melt and DFT then relaxed. One cell's values scatter about the glass's. Springs kept the hot anions from pairing. So fast a quench leaves more disorder than a real glass has, and the composition may really crystallise or unmix. VASP then calculated the cells in r²SCAN+rVV10 at one k-point, without spin. A cell counts as relaxed if no force is over 0.15 eV/Å. A learned potential proposes how the ions follow a strain or a field, and directions in which it slides are pinned. That can leave one cell's modulus a fifth too high. The moduli are Voigt's averages, an upper bound. Neighbours are counted within 1.32 times the cation's usual distance to its three nearest anions, and their means are over the cations. The mean bond length averages each kind of bond's median. The formation energy is from the elements' crystals and molecules, whose runs had their own cutoff and k-meshes, with no correction. The electrons' responses are plain r²SCAN's. The spectrum is of independent electrons on a finer mesh, with the empty bands raised by HSE06's shift. Tauc's line is fitted where α is 30,000 to 200,000 per cm, and no gap is given where it ends well below the cells' lowest transitions. The index is at 633 nm, from ε∞ in a finite field, with that spectrum's dispersion.", "check_against_measurements": {"summary": "Against measurements on dense films and bulk glasses of oxides and oxynitrides, this method's mean error, and its root-mean-square error in a change, were: density 1% low and 5% (45 cases); Young's modulus 18% low and 21% (29 cases); index 1% high and 3% (34 cases); dielectric constant κ 3% low and 37% (76 cases); Tauc gap 13% low and 23% (31 cases, and 1 with no value). Over amorphous materials of all sorts, they were 1% high and 2% for 50 bond lengths, and 1% high and 13% for 53 coordination numbers. No formation energy or thermal conductivity was compared.", "properties": {"density": {"bar": "met", "least_change_taken_as_resolved": "12%"}, "Young's modulus": {"bar": "missed, with an error in a change of 21% (23% among films), against a bar of 11% and 64% for predicting no change", "least_change_taken_as_resolved": "26%"}, "refractive index": {"bar": "missed, with an error in a change of 4.1% among films, against a bar of 3.5% and 19% for predicting no change", "least_change_taken_as_resolved": "7%"}, "dielectric constant κ": {"bar": "missed, with an error in a change of 37% (45% among films), against a bar of 15% and 90% for predicting no change", "least_change_taken_as_resolved": "57%"}, "Tauc gap": {"bar": "missed, with an error in a change of 23%, against a bar of 9% and 39% for predicting no change", "least_change_taken_as_resolved": "26%"}, "mean bond length": {"bar": "missed, with an error in a change of 2.7% among films, against a bar of 2% and 22% for predicting no change", "least_change_taken_as_resolved": "4%"}, "mean coordination number": {"bar": "missed, with an error in a change of 13% (15% among films), against a bar of 10% and 69% for predicting no change", "least_change_taken_as_resolved": "17%"}}}, "atoms_in_the_cell": {"Al": 34, "O": 63, "Zr": 6}, "density_g_per_cm3": 3.777, "youngs_modulus_gpa": 145.29, "mean_coordination": 4.95, "mean_bond_length_angstrom": 1.881, "formation_energy_ev_per_atom": -3.302, "static_dielectric_constant": 12.155, "refractive_index": 1.801, "tauc_gap_ev": 5.474, "bulk_modulus_gpa": 129.296, "shear_modulus_gpa": 55.34, "electronic_dielectric_constant": 3.184, "hse06_gap_between_levels_at_gamma_ev": 5.566, "failures": [], "structure_from_the_learned_potential": {"cubic_cell_side_angstrom": 10.296, "positions_angstrom": {"Al": [[9.731, 0.15, 0.264], [0.729, 7.909, 1.377], [7.626, 5.178, 3.459], [7.153, 7.292, 9.521], [7.084, 2.219, 6.096], [10.212, 6.638, 5.219], [8.122, 0.076, 4.421], [5.758, 8.852, 7.533], [0.676, 4.56, 2.931], [3.867, 7.083, 6.257], [3.611, 4.029, 2.661], [5.938, 1.576, 3.149], [7.069, 9.38, 1.669], [2.486, 1.667, 0.648], [4.935, 5.663, 8.878], [7.283, 0.385, 9.027], [9.494, 2.579, 9.446], [5.521, 4.488, 5.366], [9.024, 7.695, 3.201], [9.97, 7.395, 8.451], [4.194, 9.44, 10.158], [2.524, 6.964, 3.675], [2.068, 4.979, 0.382], [10.044, 1.229, 6.956], [1.427, 9.788, 8.899], [2.906, 10.076, 6.37], [8.275, 8.753, 6.652], [5.886, 7.529, 4.553], [2.054, 3.074, 8.232], [2.548, 7.003, 9.14], [8.862, 2.417, 2.41], [1.84, 5.403, 7.007], [9.17, 5.442, 0.6], [9.998, 3.424, 5.383]], "O": [[3.548, 6.134, 7.719], [5.16, 3.931, 9.026], [10.184, 8.4, 4.358], [7.944, 10.157, 0.395], [4.252, 8.039, 4.012], [9.483, 7.016, 1.664], [5.776, 7.203, 8.328], [4.218, 8.368, 1.256], [6.691, 8.579, 5.823], [3.761, 1.293, 6.565], [1.323, 10.256, 7.227], [8.013, 4.754, 1.793], [2.531, 10.229, 4.658], [0.413, 2.539, 8.127], [1.176, 0.699, 10.118], [5.319, 6.233, 5.689], [1.769, 4.637, 8.952], [8.795, 6.581, 9.467], [10.214, 9.467, 1.714], [4.22, 1.68, 3.445], [3.12, 2.012, 9.108], [6.304, 5.751, 10.192], [2.355, 6.686, 5.499], [0.274, 5.012, 6.028], [5.735, 3.263, 6.617], [1.967, 8.414, 2.684], [7.8, 8.977, 3.283], [9.264, 0.988, 3.437], [5.776, 10.227, 2.487], [9.596, 1.97, 0.856], [5.375, 9.919, 8.963], [6.364, 6.492, 3.205], [7.573, 8.888, 8.286], [3.726, 6.017, 10.169], [1.246, 6.897, 7.921], [8.538, 4.001, 9.77], [2.592, 3.746, 6.67], [9.023, 0.966, 8.72], [1.47, 6.798, 0.266], [3.828, 0.531, 0.822], [5.194, 4.312, 1.793], [0.432, 4.667, 1.184], [4.1, 8.778, 6.721], [8.98, 10.22, 5.991], [6.648, 0.955, 7.328], [0.797, 1.972, 5.464], [7.014, 4.048, 4.605], [2.768, 3.43, 1.083], [6.822, 1.22, 4.64], [3.269, 5.831, 2.505], [6.67, 7.937, 0.807], [10.294, 8.882, 9.388], [8.64, 6.364, 4.31], [9.384, 7.438, 6.75], [2.858, 8.783, 9.189], [1.947, 0.915, 2.351], [7.111, 2.358, 2.122], [6.471, 1.895, 9.706], [1.978, 3.565, 3.512], [0.86, 6.146, 3.634], [9.571, 3.66, 3.612], [8.786, 2.561, 6.325], [4.182, 3.994, 4.412]], "Zr": [[2.882, 2.429, 4.997], [5.108, 6.498, 1.514], [5.007, 2.077, 8.206], [0.735, 10.187, 3.523], [6.601, 3.678, 0.411], [3.708, 9.892, 2.74]]}}, "structure_relaxed_by_dft": {"cubic_cell_side_angstrom": 10.282, "positions_angstrom": {"Al": [[9.734, 0.132, 0.242], [0.725, 7.881, 1.417], [7.594, 5.135, 3.43], [7.143, 7.306, 9.511], [7.061, 2.196, 6.095], [10.121, 6.63, 5.198], [8.096, 0.058, 4.431], [5.768, 8.891, 7.505], [0.673, 4.542, 2.964], [3.932, 7.079, 6.24], [3.655, 3.842, 2.685], [5.93, 1.639, 3.143], [7.009, 9.411, 1.656], [2.484, 1.632, 0.629], [4.947, 5.68, 8.855], [7.285, 0.391, 9.017], [9.496, 2.585, 9.451], [5.515, 4.497, 5.382], [8.944, 7.678, 3.183], [9.943, 7.355, 8.424], [4.169, 9.353, 10.113], [2.536, 6.882, 3.648], [2.154, 5.013, 0.565], [10.048, 1.252, 6.977], [1.438, 9.716, 8.863], [2.928, 10.077, 6.341], [8.281, 8.766, 6.654], [5.926, 7.523, 4.524], [2.049, 3.183, 8.321], [2.497, 6.862, 9.107], [8.875, 2.391, 2.408], [1.865, 5.455, 6.854], [9.187, 5.433, 0.605], [9.961, 3.418, 5.388]], "O": [[3.56, 6.118, 7.683], [5.164, 3.945, 9.011], [10.096, 8.389, 4.35], [7.938, 10.152, 0.397], [4.257, 7.934, 3.966], [9.454, 7.006, 1.668], [5.777, 7.221, 8.303], [4.151, 8.337, 1.275], [6.715, 8.603, 5.787], [3.783, 1.305, 6.545], [1.347, 10.242, 7.202], [8.012, 4.749, 1.778], [2.572, 10.238, 4.624], [0.429, 2.592, 8.151], [1.194, 0.648, 10.078], [5.407, 6.249, 5.702], [1.848, 4.714, 9.096], [8.777, 6.57, 9.463], [10.215, 9.45, 1.702], [4.215, 1.956, 3.322], [3.111, 2.035, 9.093], [6.313, 5.761, 10.183], [2.435, 6.629, 5.467], [0.266, 5.011, 5.99], [5.727, 3.253, 6.614], [1.95, 8.369, 2.729], [7.736, 8.971, 3.264], [9.248, 0.968, 3.443], [5.725, 10.26, 2.509], [9.618, 1.951, 0.858], [5.351, 9.911, 8.952], [6.371, 6.476, 3.173], [7.566, 8.891, 8.281], [3.769, 6.048, 10.156], [1.217, 6.843, 7.861], [8.542, 4.001, 9.763], [2.563, 3.778, 6.724], [9.024, 0.981, 8.705], [1.466, 6.812, 0.289], [3.818, 0.479, 0.78], [5.214, 4.315, 1.816], [0.451, 4.667, 1.232], [4.128, 8.786, 6.669], [8.985, 10.232, 5.998], [6.623, 0.921, 7.314], [0.794, 1.991, 5.502], [6.947, 3.994, 4.545], [2.787, 3.358, 1.108], [6.791, 1.211, 4.633], [3.141, 5.707, 2.383], [6.586, 7.976, 0.783], [10.248, 8.867, 9.312], [8.584, 6.333, 4.292], [9.335, 7.406, 6.731], [2.847, 8.686, 9.136], [1.96, 0.864, 2.324], [7.134, 2.339, 2.099], [6.472, 1.897, 9.687], [1.939, 3.503, 3.534], [0.841, 6.134, 3.665], [9.537, 3.643, 3.622], [8.755, 2.57, 6.34], [4.089, 4.138, 4.491]], "Zr": [[2.867, 2.503, 5.06], [5.088, 6.472, 1.514], [4.991, 2.08, 8.218], [0.736, 10.153, 3.526], [6.611, 3.689, 0.399], [3.674, 9.856, 2.688]]}}, "run_times": ["melt and quench on the learned potential PET-MAD-S 1.6 (with VASP's single points, to correct its pressure), 6 runs (100 to 103 atoms): 6,042 to 8,770 s each on 4 vCPUs (AMD EPYC).", "r²SCAN+rVV10 relaxation in VASP, 6 runs (100 to 103 atoms): 243 to 578 s each on 16 vCPUs (AMD EPYC).", "r²SCAN response to a field in VASP, 4 runs (100 to 103 atoms): 637 to 1,325 s each on 16 vCPUs (AMD EPYC, Intel Xeon).", "r²SCAN+rVV10 force constants in VASP, 4 runs (100 to 103 atoms): 499 to 830 s each on 16 vCPUs (AMD EPYC).", "r²SCAN+rVV10 elastic constants in VASP, 6 runs (100 to 103 atoms): 565 to 1,169 s each on 16 vCPUs (AMD EPYC).", "HSE06 levels in VASP, 4 runs (100 to 103 atoms): 94 to 162 s each on 16 vCPUs (AMD EPYC, Intel Xeon).", "r²SCAN optical spectrum in VASP, 4 runs (100 to 103 atoms): 427 to 541 s each on 16 vCPUs (AMD EPYC)."]}